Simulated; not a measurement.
{"formula": "KAmAsS4", "space_group": "P2_1/m", "property": "effective masses", "method": {"name": "r²SCAN+rVV10 without spin–orbit coupling or phonons, as the bare bands' conductivity masses, averaged over each edge's carriers at 300 K", "program": "The DFT code and BoltzTraP2 26.3.1"}, "notes": ["A carrier's mass is the harmonic mean over directions.", "The distance to the next band is the least at one k-point, among the states within 0.1 eV of the edge.", "The masses are averaged over magnetic domains.", "The moments are held in their order, which a real crystal may have lost at 300 K. Another order, even of nearly the same energy, can halve or double a heavy mass.", "Values are capped at 50 mₑ. A heavier mass is only rough, and the interpolation's noise can make it far too light.", "In reality an actinide's 5f bands are much changed by spin–orbit coupling and by correlation, which are left out, so the figures for any edge that is made of them are only a rough guide.", "The remaining notes are on the crystal's structure and ground state.", "Nearly all the compounds of Am from which the hull is built are copies of like elements' compounds, so a missing competing phase is likelier than usual.", "A partly filled 5f shell has several states in r²SCAN, and a calculation can end in one that is up to 0.1 eV per atom above the lowest, with another gap and another ranking of the magnetic orders. In our tests against measurement, r²SCAN bound trivalent americium too weakly, by about 0.8 eV for each Am atom, and tetravalent by 0.4. So it can make americium divalent where it really isn't.", "The ground state's moments on americium are the spins alone, without the orbital moments that spin–orbit coupling brings. In trivalent americium, the usual kind, the orbital moment cancels the spin, so americium may really have no moment.", "r²SCAN puts the filled 5f levels of americium too high and the empty ones too low, so the real gap may be much wider than r²SCAN's.", "With spin–orbit coupling a gap in r²SCAN+rVV10 is usually too narrow, so it needn't be nearer the real one than the gap without.", "r²SCAN+rVV10 can choose the wrong magnetic order, or give one to a crystal that really has none."], "caution": "Some of these results are doubtful; see the notes after them.", "values": {"electron_mass_mₑ": 1.5, "electron_masses_by_direction_mₑ": {"along b": 0.79, "at 7° from a": 1.6, "at 7° from the normal to the ab plane": 7.6}, "electron_density_of_states_mass_mₑ": 2.0, "effective_density_of_conduction_states_at_300_K_per_cm3": 7.1e+19, "distance_to_the_next_conduction_band_of_its_spin_eV": 0.07, "hole_mass_mₑ": "over 50", "hole_masses_by_direction_mₑ": {"along b": "over 50", "at 2° from a": "over 50", "at 2° from the normal to the ab plane": "over 50"}, "hole_density_of_states_mass_mₑ": 20, "effective_density_of_valence_states_at_300_K_per_cm3": 2.3e+21, "distance_to_the_next_valence_band_of_its_spin_eV": 0.04}, "structure": {"cell": {"a": 6.656, "b": 6.651, "c": 8.576, "beta": 107.71}, "sites": [["K", "2e", 0.2279, 0.25, 0.4327], ["Am", "2e", 0.2745, 0.25, 0.9497], ["As", "2e", 0.7104, 0.25, 0.8067], ["S", "2e", 0.8977, 0.25, 0.0645], ["S", "2e", 0.915, 0.25, 0.6516], ["S", "4f", 0.5039, 0.0086, 0.2336]], "relaxed_in": "r²SCAN+rVV10", "starting_structure": "a guess, made by putting other elements into another crystal's structure, with its cell estimated from like compounds, by learned potentials and a fit to DFT's volumes"}, "ground_state": {"method": "r²SCAN+rVV10", "program": "dft", "energy_above_hull_meV_per_atom": 78, "magnetic_order": "antiferromagnetic"}, "notes_on_the_results": {"notes": ["Spin–orbit coupling, which is left out, takes much of r²SCAN+rVV10's gap, so the real masses may be far from these, and even several times lighter.", "Holes: 100 mₑ along b, 160 at 2° from a and 1500 at 2° from the normal to the ab plane, with a harmonic mean of 180. Their density-of-states mass, with all bands and valleys, is 20.3 mₑ. At the edge's own wavevector, the next band of its spin lies 0.08 eV lower. Among the states within 0.1 eV of the edge, that vertical distance falls to about 0.04 eV.", "The gap of these bands, 0.23 eV, is well under HSE06's, 0.93, so their edges may be other states than the real ones, or have other shapes.", "The magnetic cell is twice as large as the crystal's primitive cell. That folds the bands, so the next band can be the same one, brought from another wavevector."], "on_the_method": {"known_error": "We have no test on magnets or on bands as narrow as its holes', whose masses depend strongly on the functional, and whose real carriers often hop as small polarons."}}, "run_times": {"this_property": ["r²SCAN+rVV10 single point with band energies, 6 runs (28 atoms, 144 k-points, spin-polarised): from 66 s (bands at 1 k-point) to 10 min (bands at 268 k-points) on 16 vCPUs, summing to 35 min.", "BoltzTraP2, band interpolation and Boltzmann transport (28 atoms, 36 bands, 571 irreducible k-points): 11 s on 4 vCPUs (Intel Xeon).", "Together these used 9.4 vCPU-hours."]}}